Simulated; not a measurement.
{"formula": "Eu6AsO12", "space_group": "R-3", "property": "orbital make-up of the electronic states", "method": {"name": "r²SCAN, with Löwdin's projections of the states", "program": "our DFT code", "known_error": "In our tests on 61 crystals, our DFT code and VASP agreed within 0.05 eV on a centre and 1 point on a share nine times in ten, but another choice of orbitals often changes a share by 10 to 60% of itself, and typically moves a centre by 0.1 eV, or by 0.3 for an early metal's d and 0.7 for a metal's p."}, "notes": ["Our DFT code projects the states on free atoms' orbitals, made orthogonal by Löwdin's method, and our own script averages over energy, so counts and shares are approximate.", "A shell's centre is the mean energy of the middle 80% of its filled states, over all its element's atoms, and its marks are the means around their 10% and 90% points. Its count includes its share of the bonds, so a formally empty shell has one too.", "What a shell has below the lowest energy that is counted, as in the 2s bands of N, O and F, is left out, so its count can be short.", "Energies are from the Fermi level, and states are counted down to −12 eV, or −17 for As 4s. A shell may have gaps between its marks, so its centre is a mean and needn't be a level. Weight in a distant band can pull a mark far out, and the centre too.", "Densities of states are of both spins, and are converged to about 5%, except beside narrow peaks and in dips. Those at the Fermi level are averaged over about 0.1 eV, so beside a steep edge they take in its tail.", "The rest of the states lies in shells that aren't named, such as most elements' outer s, or in no orbital, as between the atoms. Most metals' empty p shells aren't projected on, so their neighbours' counts and shares take in part of that weight.", "The d shell of Eu is wide enough to take in part of the neighbours' states, so its weight in the filled states and at the Fermi level can be too high.", "These states are calculated without spin–orbit coupling, which would split Eu 4f.", "The remaining notes are on the crystal's structure and ground state.", "r²SCAN can make the volume of a compound of divalent Eu 5% too small. It also binds trivalent Eu too weakly, by about 0.6 eV for each Eu atom beyond its usual error, in our test against measurement.", "r²SCAN can choose the wrong magnetic order in a metal."], "caution": "The crystal's structure or ground state is in some doubt; see the notes after the results.", "structure": {"cell": {"a": 9.796, "c": 9.456}, "sites": [["Eu", "18f", 0.0511, 0.2594, 0.6548], ["As", "3a", 0, 0, 0], ["O", "18f", 0.0345, 0.2273, 0.4037], ["O", "18f", 0.0436, 0.1792, 0.894]], "relaxed_in": "r²SCAN", "starting_structure": "a guess, made by putting other elements into a known structure and scaling its cell"}, "values": {"filled_shells": {"Eu 5d": {"electrons_per_atom": 1.2, "centre_eV": -2.91, "lower_mark_eV": -4.3, "upper_mark_eV": -1.5}, "Eu 4f": {"electrons_per_atom": 6.2, "centre_eV": -1.05, "lower_mark_eV": -2.1, "upper_mark_eV": -0.4}, "As 4s": {"electrons_per_atom": 0.7, "centre_eV": -9.04, "lower_mark_eV": -9.3, "upper_mark_eV": -8.7}, "As 4p": {"electrons_per_atom": 1.2, "centre_eV": -5.23, "lower_mark_eV": -5.4, "upper_mark_eV": -4.7}, "O 2p": {"electrons_per_atom": 4.8, "centre_eV": -2.39, "lower_mark_eV": -4.3, "upper_mark_eV": -1.0}}, "states_at_the_fermi_level_per_eV_per_atom": 0.52, "mean_states_per_eV_per_atom_in_ranges_from_the_fermi_level": {"−1.5 to 0 eV": 1.5, "−0.3 to 0 eV": 0.69, "0 to 0.3 eV": 0.21, "0 to 1.5 eV": 0.25}, "shares_at_the_fermi_level_percent": {"Eu 4f": 66, "O 2p": 31, "Eu 5d": 2, "the rest": 2}, "states_at_the_fermi_level_per_eV_per_atom_of_its_element": {"Eu 5d": 0.027, "Eu 4f": 1.08, "As 4s": 0.004, "As 4p": 0.006, "O 2p": 0.25}}, "ground_state": {"method": "r²SCAN", "program": "our DFT code", "energy_above_hull_meV_per_atom": 15, "magnetic_order": "ferromagnetic"}, "notes_on_the_results": {"notes": ["Within 1.5 eV of the Fermi level the density of states, per eV and atom and averaged over about 0.1 eV, is highest (2.26) at −0.70 eV. It stays above half of that from −2.48 to −0.48 eV, which reaches beyond those 1.5 eV. Within 1.5 eV of the Fermi level it is lowest (0.000) at the upper end of that range.", "The remaining notes are on the crystal's structure and ground state.", "Its Eu has a moment of about 6 μB, which marks it as trivalent, or nearly so. The real trivalent ion has no moment in its ground state, since its orbital moment, which is left out here, cancels its spin. r²SCAN also puts its one empty majority-spin 4f level at or just above the Fermi level, which closes any real gap or makes it far too narrow.", "r²SCAN puts europium's filled 4f states too high, which often closes a gap, and then makes its magnetic order unreliable. In that functional the crystal's electrons nearly fill whole bands, so the real one may well be a semiconductor."]}, "run_times": {"this_property": ["Our DFT code, r²SCAN single point with density of states (19 atoms, 6×6×6 k-mesh, 11×11×11 k-mesh for the density of states, spin-polarised): 2.7 min on 16 vCPUs (Intel Xeon)."]}}